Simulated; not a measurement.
{"material": "amorphous SiO₂/largely crystalline HfO₂ with an oxide layer of 75% Ho and 25% U", "family": "dipole layers between amorphous silica and largely crystalline hafnia", "design": {"dopant": "U", "codopant": "Ho", "share": 75}, "added_cations_1e14_per_cm2": {"Ho": 5.44, "U": 1.81}, "method": "Learned potentials made this structure. NEP89 quenched the two films, and PET-MAD relaxed them, and then, with every mass set to 25 u, melted the middle of the stack at 5000 K, held it at 3200 K for 4.5 ps, cooled it to 1400 K in 9 ps and then to 100 K, and relaxed it. r²SCAN in our DFT code at 500 eV (PAW, Γ point, dipole correction) then relaxed it for up to 12 steps, towards 0.12 eV/Å. Atoms tagged 0 stayed where the potentials put them, and those tagged 2 moved as one body. The undoped stacks' and crystalline oxides' values were calculated beforehand in our DFT code, with the same PAW files. A threshold shift is the vacuum step of a blank, which is the same stack with a layer of HfO₂, less this stack's. The learned potential is poor for open 4f shells, so it melted Y in place of Ho, and only the DFT relaxation tells the two apart. There Ho is trivalent, with its 4f electrons held in the core, so their levels are left out of the gap.", "check_against_measurements": "This method missed its check: for six elements, differences between mean shifts were 0.32 V off, where 0.25 was allowed and predicting no change gives 0.44. That supports a large change's direction, and not its size. The other quantities are unchecked. No measured shift was compared for Ho. No measured shift was compared for U.", "limits": "There is no silicon channel, gate metal or fixed charge, and the layer was put at the interface by hand. The potentials have no explicit long-range electrostatics. PET-MAD's energies favour large dipoles more than r²SCAN's do, so it probably exaggerates differences between layers. The slab's free faces can set its gap. The melt's height is fixed by an assumed volume for each oxide, which the added thickness mostly repeats.", "note": "This is one small glass. Its step scatters from glass to glass by 0.6 to 1.2 V, depending on the layer, so only the mean of many is a prediction. A state's shares are as our DFT code divides it among the atoms, and another division would give other shares.", "caution": "Some of these results are doubtful; see the notes after them.", "zero_of_the_shifts": "The blank only adds HfO₂ to HfO₂, which should shift nothing, yet its vacuum step lies 0.26 ± 0.05 V from that of the stack with no layer, for an unknown cause. So the zero of these shifts is unsure by about that much, and those from the blank were mostly more negative than the measured ones. This layer's mean shift is negative from the blank and positive from the stack with no layer, so the calculation doesn't show which way it moves a threshold.", "threshold_shift_of_all_cells_V": {"mean": -0.225, "standard_error": 0.073, "cells": 126, "mean_from_the_stack_with_no_layer": 0.042}, "r2SCAN": {"vacuum_step_hafnia_less_silica_eV": -1.772, "slab_gap_eV": 1.508, "highest_filled_state_shares": {"O": 0.95, "Si": 0.03, "Hf": 0.0, "U": 0.0, "Ho": 0.02}, "lowest_empty_state_shares": {"O": 0.08, "Si": 0.0, "Hf": 0.0, "U": 0.92, "Ho": 0.0}, "threshold_shift_V": -0.086, "largest_force_left_eV_per_angstrom": 0.183, "dopants": {"Ho": {"effective_coordination_number": 5.07, "oxygen_bond_angstrom": 2.252, "share_of_its_oxygens_on_Si": 0.44, "share_of_its_oxygens_on_Hf": 0.48}, "U": {"effective_coordination_number": 4.47, "oxygen_bond_angstrom": 2.03, "share_of_its_oxygens_on_Si": 0.18, "share_of_its_oxygens_on_Hf": 0.55}}, "Si_O_Si_bridges": 41, "oxygens_on_one_Si": 14, "O_O_bonds": 0}, "structure_from_the_learned_potentials": {"cell_angstrom": [10.5, 10.5, 30.0], "elements": "O O Si O Si O O O O O Si Si O O O O O O O Si O O Si O O O O O Si O O O O Si O Si O Si O O Si O O O Si O O O Si O Si Si Si Si Si O O O O O O O O O Si Si Si Si O Si O Si Hf O O O Hf Hf O O O O O O Hf Hf O O O O O O O O O O O O O O O Hf Hf O O Hf Hf O O Hf Hf O O O Hf O O Hf Hf Hf O Hf O O O O O Hf O O Hf Hf O Hf O O O O Hf Hf O O Hf Hf U Ho O O O O O O O Ho O Ho Ho O O O Ho U O O O Ho O", "tags": "00010011011110000011101100110101000001010110010010111111110011111000000011221221212122212111122122222211211112222122112211212112221121111212111211111111111111111111111", "positions_angstrom": [[3.497, 2.172, 6.535], [4.709, 10.22, 8.862], [0.591, 2.062, 8.897], [7.418, 2.512, 8.811], [2.102, 1.363, 6.545], [1.678, 7.81, 5.437], [10.317, 1.713, 12.802], [4.644, 4.409, 13.275], [9.574, 1.588, 8.553], [7.953, 1.29, 10.953], [7.213, 3.812, 9.689], [9.312, 5.023, 11.491], [6.369, 3.459, 11.041], [1.025, 2.388, 5.879], [9.637, 4.157, 6.628], [4.038, 8.484, 6.089], [7.383, 0.137, 8.504], [5.687, 0.768, 6.695], [4.825, 8.352, 10.94], [4.024, 5.781, 12.598], [10.084, 6.215, 10.672], [10.448, 8.305, 9.17], [4.445, 1.026, 9.805], [8.677, 4.22, 10.234], [1.365, 6.654, 7.817], [8.922, 6.267, 8.248], [8.236, 7.959, 10.448], [2.342, 7.823, 10.104], [2.509, 8.99, 6.195], [9.132, 9.967, 12.1], [2.26, 10.498, 5.67], [3.006, 0.882, 10.431], [4.19, 7.248, 8.466], [8.236, 1.189, 9.372], [9.948, 6.637, 5.902], [6.011, 10.142, 7.836], [7.526, 5.428, 6.208], [3.904, 7.322, 10.078], [5.747, 3.474, 6.61], [4.363, 9.401, 13.332], [4.978, 2.168, 7.149], [9.48, 7.614, 12.866], [0.725, 2.23, 10.478], [4.911, 2.234, 8.792], [9.001, 5.64, 6.756], [6.928, 8.702, 12.597], [5.216, 6.1, 6.57], [1.629, 1.094, 8.093], [0.71, 2.775, 11.99], [0.963, 3.523, 8.256], [5.345, 8.396, 12.507], [9.363, 7.157, 9.561], [6.653, 1.99, 11.726], [10.295, 6.679, 16.568], [8.447, 8.49, 12.013], [3.946, 5.925, 10.949], [2.58, 6.004, 13.305], [0.098, 7.749, 15.39], [6.573, 4.87, 8.662], [2.074, 9.091, 7.748], [9.679, 0.158, 14.661], [5.347, 1.085, 11.234], [1.137, 9.868, 12.898], [2.205, 2.748, 12.631], [10.201, 0.135, 13.109], [6.244, 4.941, 7.055], [4.938, 7.596, 7.097], [1.471, 7.997, 8.743], [6.199, 8.6, 7.37], [1.042, 6.544, 6.218], [1.518, 5.007, 5.935], [0.704, 3.779, 6.654], [9.872, 9.096, 20.444], [9.554, 4.461, 18.546], [6.357, 6.407, 22.748], [9.857, 3.884, 22.558], [6.45, 3.684, 20.396], [8.107, 5.292, 23.04], [8.103, 9.171, 24.494], [8.299, 10.326, 20.806], [6.357, 3.882, 22.556], [6.364, 4.748, 18.715], [2.856, 6.406, 22.749], [6.067, 1.928, 19.511], [4.606, 5.292, 23.04], [1.105, 0.044, 23.026], [8.11, 6.732, 24.56], [1.173, 10.387, 20.897], [9.856, 1.163, 22.74], [2.177, 9.736, 15.541], [8.461, 9.324, 16.652], [8.999, 7.468, 19.832], [10.064, 10.332, 18.789], [4.604, 9.172, 24.498], [4.607, 6.731, 24.563], [8.067, 5.045, 20.819], [6.354, 9.135, 22.544], [4.605, 3.918, 24.509], [9.857, 6.409, 22.738], [4.604, 1.476, 24.555], [9.857, 9.138, 22.542], [6.357, 7.881, 24.13], [1.566, 6.474, 19.303], [0.903, 2.62, 20.357], [2.856, 9.132, 22.544], [8.006, 6.117, 18.834], [9.788, 3.798, 20.454], [1.088, 5.108, 20.827], [6.432, 10.157, 18.319], [1.105, 5.292, 23.039], [9.857, 7.88, 24.125], [1.107, 3.918, 24.511], [1.106, 1.475, 24.557], [3.367, 7.378, 19.35], [2.856, 7.881, 24.131], [2.856, 1.159, 22.738], [8.745, 6.639, 17.055], [9.921, 3.389, 16.726], [9.856, 2.625, 24.138], [6.356, 2.624, 24.136], [4.619, 4.532, 20.862], [1.326, 1.092, 19.12], [8.105, 3.918, 24.512], [1.322, 3.114, 15.256], [2.855, 3.882, 22.555], [3.8, 1.533, 14.374], [8.395, 3.53, 15.386], [4.605, 0.043, 23.024], [1.102, 6.731, 24.56], [6.356, 1.159, 22.742], [7.916, 0.847, 19.023], [2.785, 3.753, 20.398], [8.106, 1.476, 24.558], [4.657, 0.622, 18.885], [3.226, 2.076, 19.465], [6.414, 7.261, 18.378], [4.279, 0.986, 16.997], [1.105, 9.17, 24.497], [2.85, 9.041, 20.451], [8.106, 0.046, 23.025], [4.696, 8.41, 16.588], [1.121, 7.882, 20.622], [4.069, 10.244, 15.521], [2.856, 2.625, 24.134], [6.712, 8.506, 16.593], [7.764, 1.259, 15.185], [0.682, 7.364, 17.78], [0.064, 4.228, 12.163], [8.469, 1.777, 17.317], [8.337, 2.498, 20.259], [0.644, 1.859, 17.427], [4.433, 10.242, 20.796], [8.176, 5.294, 12.583], [0.993, 7.66, 13.448], [4.016, 4.531, 16.001], [3.071, 0.568, 12.499], [6.962, 4.905, 14.218], [2.792, 4.915, 18.76], [6.886, 2.12, 13.3], [0.267, 5.189, 16.238], [4.657, 5.999, 17.874], [3.03, 3.559, 14.603], [2.677, 10.106, 18.739], [6.228, 10.195, 15.343], [5.167, 6.862, 13.056], [0.246, 9.816, 16.467], [6.551, 6.692, 15.557]]}, "structure_after_r2SCAN": {"cell_angstrom": [10.5, 10.5, 30.0], "elements": "O O Si O Si O O O O O Si Si O O O O O O O Si O O Si O O O O O Si O O O O Si O Si O Si O O Si O O O Si O O O Si O Si Si Si Si Si O O O O O O O O O Si Si Si Si O Si O Si Hf O O O Hf Hf O O O O O O Hf Hf O O O O O O O O O O O O O O O Hf Hf O O Hf Hf O O Hf Hf O O O Hf O O Hf Hf Hf O Hf O O O O O Hf O O Hf Hf O Hf O O O O Hf Hf O O Hf Hf U Ho O O O O O O O Ho O Ho Ho O O O Ho U O O O Ho O", "tags": "00010011011110000011101100110101000001010110010010111111110011111000000011221221212122212111122122222211211112222122112211212112221121111212111211111111111111111111111", "positions_angstrom": [[3.497, 2.172, 6.535], [4.709, 10.22, 8.862], [0.591, 2.062, 8.897], [7.424, 2.524, 8.83], [2.102, 1.363, 6.545], [1.678, 7.81, 5.437], [10.205, 1.619, 12.764], [4.496, 4.209, 13.202], [9.574, 1.588, 8.553], [7.923, 1.308, 10.955], [7.216, 3.827, 9.701], [9.377, 4.999, 11.524], [6.35, 3.468, 11.053], [1.025, 2.388, 5.879], [9.637, 4.157, 6.628], [4.038, 8.484, 6.089], [7.383, 0.137, 8.504], [5.687, 0.768, 6.695], [4.931, 8.217, 10.849], [4.035, 5.652, 12.554], [10.16, 6.149, 10.654], [10.448, 8.305, 9.17], [4.427, 1.032, 9.771], [8.663, 4.226, 10.288], [1.365, 6.654, 7.817], [8.922, 6.267, 8.248], [8.232, 7.793, 10.427], [2.362, 7.798, 10.104], [2.509, 8.99, 6.195], [9.138, 9.904, 11.816], [2.26, 10.498, 5.67], [2.983, 0.909, 10.367], [4.19, 7.248, 8.466], [8.236, 1.189, 9.372], [9.948, 6.637, 5.902], [6.011, 10.142, 7.836], [7.526, 5.428, 6.208], [3.906, 7.229, 10.056], [5.747, 3.474, 6.61], [4.43, 9.229, 13.166], [4.978, 2.168, 7.149], [9.657, 7.666, 12.803], [0.686, 2.147, 10.472], [4.911, 2.234, 8.792], [9.001, 5.64, 6.756], [7.019, 8.559, 12.567], [5.216, 6.1, 6.57], [1.629, 1.094, 8.093], [0.644, 2.659, 11.97], [0.963, 3.523, 8.256], [5.45, 8.207, 12.397], [9.416, 7.096, 9.553], [6.607, 1.978, 11.687], [10.632, 5.9, 16.161], [8.534, 8.388, 11.936], [3.95, 5.823, 10.9], [2.612, 6.006, 13.224], [0.316, 7.212, 15.236], [6.573, 4.87, 8.662], [2.074, 9.091, 7.748], [9.688, -0.218, 14.4], [5.317, 1.062, 11.214], [1.188, 9.868, 12.602], [2.17, 2.552, 12.556], [10.219, -0.002, 12.858], [6.244, 4.941, 7.055], [4.938, 7.596, 7.097], [1.471, 7.997, 8.743], [6.199, 8.6, 7.37], [1.042, 6.544, 6.218], [1.518, 5.007, 5.935], [0.704, 3.779, 6.654], [10.227, 8.211, 20.09], [9.999, 3.664, 18.162], [6.71, 5.499, 22.388], [10.21, 2.976, 22.198], [6.811, 2.884, 20.044], [8.46, 4.384, 22.68], [8.456, 8.263, 24.134], [8.638, 9.451, 20.448], [6.71, 2.975, 22.196], [6.732, 3.961, 18.351], [3.21, 5.498, 22.389], [6.408, 1.113, 19.213], [4.959, 4.385, 22.68], [1.458, -0.864, 22.666], [8.463, 5.824, 24.2], [1.502, 9.505, 20.531], [10.209, 0.256, 22.38], [2.209, 9.178, 15.098], [8.571, 8.425, 16.316], [9.344, 6.615, 19.442], [10.353, 9.459, 18.435], [4.957, 8.264, 24.138], [4.96, 5.823, 24.203], [8.428, 4.204, 20.442], [6.707, 8.227, 22.184], [4.958, 3.01, 24.149], [10.21, 5.502, 22.378], [4.957, 0.568, 24.194], [10.21, 8.23, 22.182], [6.71, 6.974, 23.77], [1.959, 5.583, 18.959], [1.229, 1.769, 20.019], [3.21, 8.225, 22.184], [8.346, 5.334, 18.392], [10.154, 2.991, 20.084], [1.442, 4.245, 20.488], [6.706, 9.379, 17.999], [1.458, 4.384, 22.679], [10.21, 6.972, 23.765], [1.46, 3.01, 24.151], [1.459, 0.568, 24.196], [3.743, 6.532, 18.972], [3.21, 6.973, 23.771], [3.209, 0.251, 22.378], [9.068, 5.688, 16.574], [10.252, 2.634, 16.372], [10.21, 1.718, 23.778], [6.709, 1.717, 23.776], [4.979, 3.691, 20.515], [1.661, 0.235, 18.817], [8.458, 3.01, 24.152], [1.386, 2.192, 15.048], [3.208, 2.974, 22.195], [3.831, 1.276, 14.266], [8.574, 2.909, 15.274], [4.958, -0.865, 22.664], [1.455, 5.823, 24.2], [6.709, 0.251, 22.382], [8.248, 0.014, 18.731], [3.134, 2.9, 20.071], [8.459, 0.568, 24.198], [4.966, -0.171, 18.604], [3.537, 1.194, 19.232], [6.783, 6.584, 18.045], [4.493, 0.41, 16.784], [1.458, 8.263, 24.136], [3.207, 8.162, 20.082], [8.459, -0.862, 22.665], [4.817, 7.949, 16.311], [1.474, 7.012, 20.249], [4.133, 9.794, 15.264], [3.209, 1.717, 23.774], [6.76, 7.863, 16.29], [7.799, 0.796, 14.95], [1.0, 6.33, 17.469], [0.115, 4.145, 12.161], [8.787, 0.849, 16.925], [8.713, 1.677, 19.842], [0.89, 0.999, 17.16], [4.784, 9.364, 20.452], [8.302, 5.216, 12.696], [1.246, 7.697, 13.411], [4.021, 3.832, 15.888], [3.12, 0.401, 12.366], [7.132, 4.285, 14.159], [3.165, 4.03, 18.441], [6.837, 2.085, 13.28], [0.688, 4.449, 15.661], [5.073, 5.175, 17.524], [2.916, 3.224, 14.475], [3.034, 9.268, 18.4], [6.332, 9.644, 15.134], [5.228, 6.705, 12.991], [0.194, 9.392, 16.158], [6.306, 5.69, 15.645]]}, "notes_on_the_results": {"known_limit": "Where our DFT code holds a lanthanide's 4f shell in the core, it uses pslibrary's PAW files with an added f projector. That projector was set by agreement with VASP, so a repeat in VASP isn't wholly independent. "}, "run_times": ["melt and quench of 2 cells with the learned potential PET-MAD, 64 runs (167 atoms): 2,405 to 5,706 s each on 4 vCPUs (AMD EPYC, Intel Xeon).", "r²SCAN relaxation in our DFT code, 128 runs (167 atoms): 357 to 2,439 s each on 16 vCPUs (AMD EPYC, Intel Xeon).", "HSE06 single point in our DFT code, 4 runs (167 atoms): 671 to 1,507 s each on 16 vCPUs (AMD EPYC, Intel Xeon)."]}